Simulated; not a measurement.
{"formula": "CsIrF6", "space_group": "P-1", "property": "magnetic ground state among collinear orders", "method": {"name": "r²SCAN", "program": "dft", "known_error": "On insulators without a U in our tests, it told rightly whether a magnet has a net moment or is an antiferromagnet in 124 of 135, missed measured ordered moments by 0.4 μB on average, and gave an order to 9 of 22 that really have none. Its competing phases and elements may have used any of our builds. Put on one zero, their energies agreed within 0.13 meV per atom in nine of ten, but about one magnetic run in fifty ended in another state."}, "notes": ["The moments are spins alone, and a site's is that within a sphere whose radius is about 0.4 of its atom's shortest bond. That holds only a third to three quarters of a 4d or 5d ion's spin.", "A label such as F3 counts that element's sites, in the structure's order.", "The values with spin–orbit coupling rest on a further run, with no atom moved and the spins started along c. All the others leave it out.", "The magnetic orders were compared without spin–orbit coupling, which is strong on Ir, and can change which is lowest."], "caution": "Some of these results are doubtful; see the notes after them.", "values": {"magnetic_order": "antiferromagnetic", "kind_of_order_is_decided_in_this_method": false, "net_moment_μB_per_formula_unit": 0.0, "site_moments_μB": {"Ir": [0.91, -0.91], "F3": [0.08, -0.08], "F1": [0.11, -0.11], "F2": [0.12, -0.12]}, "with_spin_orbit": {"sizes_of_spin_moments_μB": {"Ir": 0.79}}, "without_it_on_the_same_k_points": {"sizes_of_spin_moments_μB": {"Ir": 0.91}}, "list_of_orders_from_another_structure_or_filling": [{"order": "spins opposed in 2/3 of the Ir–Ir pairs at 5.91 Å and 1/3 at 6.76 Å", "energy_meV_per_magnetic_atom": -0.3}, {"order": "the ground state's order (spins opposed in 2/3 of the Ir–Ir pairs at 5.91 Å and half at 6.76 Å)", "energy_meV_per_magnetic_atom": -0.3}, {"order": "spins opposed in 2/3 of the Ir–Ir pairs at 5.91 Å and 2/3 at 6.76 Å", "energy_meV_per_magnetic_atom": -0.3}, {"order": "spins opposed in none of the Ir–Ir pairs at 5.91 Å and all at 6.76 Å", "energy_meV_per_magnetic_atom": 0.0}, {"order": "parallel spins", "energy_meV_per_magnetic_atom": 0}]}, "structure": {"cell": {"a": 5.206, "b": 5.231, "c": 5.32, "alpha": 97.32, "beta": 96.11, "gamma": 96.87}, "sites": [["Cs", "1a", 0, 0, 0], ["Ir", "1h", 0.5, 0.5, 0.5], ["F", "2i", 0.1972, 0.586, 0.3212], ["F", "2i", 0.3135, 0.1948, 0.5768], ["F", "2i", 0.4261, 0.6902, 0.8082]], "relaxed_in": "r²SCAN", "starting_structure": "a calculated one from the Alexandria database"}, "ground_state": {"method": "r²SCAN", "program": "dft", "energy_above_hull_meV_per_atom": 0}, "notes_on_the_results": {"notes": ["By their coarse meshes of k-points, the list's energies can be several meV off.", "The runs in the list of orders had another structure, spin state or filling of the orbitals than the ground state, so their energies don't measure the coupling of its spins.", "The lowest orders that were compared lie within 1 meV per magnetic atom of each other, so in this method the crystal would order only below about 10 K, if at all, unless other pairs of spins couple more strongly.", "The crystal's relaxation began in space group R-3m with 8 atoms in the primitive cell, and didn't keep that symmetry.", "The magnetic order is undecided, since the lowest states are too close to rank with confidence. One of them has a net moment of 2.0 μB per formula unit, and the values are for another. Spins are opposed in half of the Ir–Ir pairs at 5.21 Å and in all at 5.23 Å.", "This is the lowest state found from 17 collinear starts. The list's distances and energies, per Ir, are from rougher runs with fewer k-points, on one structure from earlier in the search, far from the final one. With the two compared states relaxed and with the full k-points, this state lies 0.8 meV per Ir below parallel spins. The order that is lowest in the list ends 58 meV per Ir above this one. The gap depends on the order: in r²SCAN and on the same k-points, another state, with a net moment of 2.0 μB per formula unit, has a gap that is 0.10 eV narrower.", "Parallel spins gain 213 meV per Ir on leaving the crystal's symmetry, under which the electrons share a degenerate level's orbitals equally. That comes from filling some of those orbitals rather than others, together with the distortion, and mostly from the filling if the atoms hardly move. The comparison of the orders allows for it.", "Without a U, the gap in r²SCAN of a compound with moments on an open d shell can be several times too narrow.", "By the formula's charges, its Ir has four 5d electrons, and in an octahedron spin–orbit coupling usually leaves such an ion with no moment (J = 0). So the real crystal may well have no moments on Ir, and no order of them. In our tests K₂OsBr₆ and Ba₂YIrO₆ kept their moments even with the coupling, though both are really non-magnetic (Warzanowski et al., doi:10.1103/PhysRevB.108.125120, 2023; and Hammerath et al., arXiv:1707.06027, 2017)."]}}